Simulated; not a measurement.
{"material": "Mo₀.₇₅W₀.₂₅Se₂ on ZrNBr", "family": "stacked monolayers of unlike semiconductors", "design": {"first": "ZrNBr", "second": "Mo0.75W0.25Se2"}, "what": "The band offsets of one monolayer on another. The barrier for an electron is the second sheet's conduction edge less the first's, and for a hole the first's valence edge less the second's. Where a sheet's two faces are of different elements, the one named last faces the other sheet. A polar sheet's free structure may be given either way up. No sheet's stability was tested. Structures are Cartesian, in Å.", "method": "Each free sheet is relaxed in r²SCAN+rVV10 within its structure type, after a rough relaxation in PBEsol. Its band edges against the vacuum are HSE06's, with r²SCAN's shift by spin–orbit coupling. A slightly strained common cell, relaxed in r²SCAN+rVV10, adds the dipole that joining makes. It stands for a twisted or incommensurate stack, on which the spacing and binding depend. The sheets' mixing of states and screening of each other are left out, as are excitons, and an alloy is one ordered cell. All is in VASP, without spin polarisation.", "check_against_measurements": {"summary": "No barrier for electrons was scored against a measurement in this family. Five between dichalcogenides of Mo, W or Pt were missed by 0.07 eV on average (Baranowski 2017, Li 2021, Catanzaro 2023, Zhao 2024, Zhang 2025). The one that was found for another sheet, from MoS₂ into BN, is converted from two measurements for holes that disagree (Xing 2020, Huberich 2026), and the calculation is 1.3 eV under their mean. The barrier for holes failed its check, mostly through doubtful measurements that it missed by up to 2.8 eV, as from WSe₂ into SnS₂ (Zribi 2019). It was 0.4 to 0.5 eV too small into BN from three dichalcogenides (Ulstrup 2019, Sushko 2020, Magorrian 2022), and 0.4 too large from MoSe₂ into PbI₂ (Xiao 2020). From WS₂ into GaS it is 0.97 eV, against 0.58 for stoichiometric GaS and 0.92 for a sulphur-poor film (Lu 2021). The least change below is a guess from those misses. No binding energy was checked.", "properties": {"barrier for electrons": {"bar": "unchecked", "least_change_taken_as_resolved": "0.6 eV"}}, "failed": {"barrier for holes": "an error in a change of 1.12 eV, against a bar of 0.35 and 1.07 for predicting no change, mostly through three doubtful measurements among nine"}}, "first": {"name": "ZrNBr", "formula": "ZrNBr", "structure_type": "like β-ZrNCl", "edges_against_the_facing_vacuum_eV": {"r2SCAN": {"valence": -6.582, "conduction": -4.626}, "HSE06": {"valence": -6.989, "conduction": -4.391}, "HSE06_with_spin_orbit_shift": {"valence": -6.968, "conduction": -4.389}}, "edges_in_this_cell's_zone": ["0.15 Å⁻¹ from Γ", "K"], "gap_eV": 2.579, "least_direct_gap_eV": 3.064, "vacuum_rise_from_far_to_facing_side_eV": -0.0, "before_relaxing": {"symbols": ["Br", "Zr", "N", "N", "Zr", "Br"], "cell": [[3.62, 0.0, 0.0], [-1.81, 3.135012, 0.0], [0.0, 0.0, 20.678366]], "positions": [[1.81, 1.045004, 7.0], [0.0, 0.0, 9.039183], [-0.0, 2.090008, 9.489183], [0.0, 0.0, 11.189183], [-0.0, 2.090008, 11.639183], [1.81, 1.045004, 13.678366]]}, "relaxed": {"symbols": ["Br", "Zr", "N", "N", "Zr", "Br"], "cell": [[3.643729, 0.0, 0.0], [-1.821864, 3.155562, 0.0], [0.0, 0.0, 20.557215]], "positions": [[1.821864, 1.051854, 7.0], [0.0, -0.0, 8.977796], [0.0, 2.103708, 9.415787], [0.0, -0.0, 11.141428], [0.0, 2.103708, 11.579419], [1.821864, 1.051854, 13.557215]]}}, "second": {"name": "Mo0.75W0.25Se2", "formula": "Mo3WSe8", "structure_type": "trigonal prisms, with the metals ordered in a 2×2 cell", "edges_against_the_facing_vacuum_eV": {"r2SCAN": {"valence": -5.492, "conduction": -3.923}, "HSE06": {"valence": -5.688, "conduction": -3.773}, "HSE06_with_spin_orbit_shift": {"valence": -5.556, "conduction": -3.78}}, "edges_in_this_cell's_zone": ["K", "K"], "gap_eV": 1.776, "least_direct_gap_eV": 1.776, "vacuum_rise_from_far_to_facing_side_eV": -0.0, "before_relaxing": {"symbols": ["Se", "Mo", "Se", "Se", "Mo", "Se", "Se", "Mo", "Se", "Se", "W", "Se"], "cell": [[6.7072, 0.0, 0.0], [-3.3536, 5.808606, 0.0], [0.0, 0.0, 17.349461]], "positions": [[-0.0, 1.936202, 7.0], [0.0, 0.0, 8.674731], [-0.0, 1.936202, 10.349461], [-1.6768, 4.840505, 7.0], [-1.6768, 2.904303, 8.674731], [-1.6768, 4.840505, 10.349461], [3.3536, 1.936202, 7.0], [3.3536, 0.0, 8.674731], [3.3536, 1.936202, 10.349461], [1.6768, 4.840505, 7.0], [1.6768, 2.904303, 8.674731], [1.6768, 4.840505, 10.349461]]}, "relaxed": {"symbols": ["Se", "Mo", "Se", "Se", "Mo", "Se", "Se", "Mo", "Se", "Se", "W", "Se"], "cell": [[6.615529, 0.0, 0.0], [-3.307764, 5.729216, 0.0], [0.0, 0.0, 17.323961]], "positions": [[0.001049, 1.910344, 7.00189], [-3.303195, 5.726578, 8.661981], [0.001049, 1.910344, 10.322072], [-1.653882, 4.774347, 7.0], [-1.653882, 2.869885, 8.661981], [-1.653882, 4.774347, 10.323961], [3.306716, 1.910344, 7.00189], [-0.00457, 5.726578, 8.661981], [3.306716, 1.910344, 10.322072], [1.653882, 4.773136, 7.00189], [1.653882, 2.864608, 8.661981], [1.653882, 4.773136, 10.322072]]}}, "alignment": "type II, with electrons in ZrNBr and holes in Mo₀.₇₅W₀.₂₅Se₂, 1.07 eV apart", "barriers_from_first_into_second_eV": {"electron": 0.705, "hole": -1.509}, "stack": {"principal_strains": [[0.0036, 0.0036], [-0.0035, -0.0035]], "spacing_A": 3.55, "rigid_binding_meV_per_A2": 15.1, "rise_of_second_sheet_by_the_dipole_eV": 0.097, "before_relaxing": {"symbols": ["Br", "Zr", "N", "N", "Zr", "Br", "Br", "Zr", "N", "N", "Zr", "Br", "Br", "Zr", "N", "N", "Zr", "Br", "Br", "Zr", "N", "N", "Zr", "Br", "Br", "Zr", "N", "N", "Zr", "Br", "Br", "Zr", "N", "N", "Zr", "Br", "Br", "Zr", "N", "N", "Zr", "Br", "Br", "Zr", "N", "N", "Zr", "Br", "Br", "Zr", "N", "N", "Zr", "Br", "Br", "Zr", "N", "N", "Zr", "Br", "Br", "Zr", "N", "N", "Zr", "Br", "Br", "Zr", "N", "N", "Zr", "Br", "Br", "Zr", "N", "N", "Zr", "Br", "Se", "Mo", "Se", "Se", "Mo", "Se", "Se", "Mo", "Se", "Se", "W", "Se", "Se", "Mo", "Se", "Se", "Mo", "Se", "Se", "Mo", "Se", "Se", "W", "Se", "Se", "Mo", "Se", "Se", "Mo", "Se", "Se", "Mo", "Se", "Se", "W", "Se", "Se", "Mo", "Se", "Se", "Mo", "Se", "Se", "Mo", "Se", "Se", "W", "Se"], "cell": [[13.184437, 0.0, 0.0], [6.592218, 11.418059, 0.0], [0.0, 0.0, 27.193176]], "positions": [[9.634781, 8.490352, 7.0], [10.141874, 10.539746, 8.977796], [11.663156, 9.075893, 9.415787], [10.141874, 10.539746, 11.141428], [11.663156, 9.075893, 11.579419], [9.634781, 8.490352, 13.557215], [13.184437, 7.61204, 7.0], [13.69153, 9.661434, 8.977796], [15.212812, 8.197581, 9.415787], [13.69153, 9.661434, 11.141428], [15.212812, 8.197581, 11.579419], [13.184437, 7.61204, 13.557215], [16.734093, 6.733727, 7.0], [17.241186, 8.783122, 8.977796], [5.578031, 7.319269, 9.415787], [17.241186, 8.783122, 11.141428], [5.578031, 7.319269, 11.579419], [16.734093, 6.733727, 13.557215], [7.099312, 5.855415, 7.0], [7.606406, 7.90481, 8.977796], [9.127687, 6.440956, 9.415787], [7.606406, 7.90481, 11.141428], [9.127687, 6.440956, 11.579419], [7.099312, 5.855415, 13.557215], [10.648968, 4.977103, 7.0], [11.156062, 7.026498, 8.977796], [12.677343, 5.562644, 9.415787], [11.156062, 7.026498, 11.141428], [12.677343, 5.562644, 11.579419], [10.648968, 4.977103, 13.557215], [14.198625, 4.098791, 7.0], [14.705718, 6.148185, 8.977796], [3.042562, 4.684332, 9.415787], [14.705718, 6.148185, 11.141428], [3.042562, 4.684332, 11.579419], [14.198625, 4.098791, 13.557215], [4.563844, 3.220479, 7.0], [5.070937, 5.269873, 8.977796], [6.592219, 3.80602, 9.415787], [5.070937, 5.269873, 11.141428], [6.592219, 3.80602, 11.579419], [4.563844, 3.220479, 13.557215], [8.1135, 2.342166, 7.0], [8.620593, 4.391561, 8.977796], [10.141875, 2.927708, 9.415787], [8.620593, 4.391561, 11.141428], [10.141875, 2.927708, 11.579419], [8.1135, 2.342166, 13.557215], [11.663156, 1.463854, 7.0], [12.170249, 3.513249, 8.977796], [13.691531, 2.049395, 9.415787], [12.170249, 3.513249, 11.141428], [13.691531, 2.049395, 11.579419], [11.663156, 1.463854, 13.557215], [2.028375, 0.585542, 7.0], [2.535469, 2.634937, 8.977796], [4.05675, 1.171083, 9.415787], [2.535469, 2.634937, 11.141428], [4.05675, 1.171083, 11.579419], [2.028375, 0.585542, 13.557215], [12.170249, 11.125288, 7.0], [6.085125, 1.756624, 8.977796], [7.606406, 0.292771, 9.415787], [6.085125, 1.756624, 11.141428], [7.606406, 0.292771, 11.579419], [12.170249, 11.125288, 13.557215], [15.719906, 10.246976, 7.0], [9.634781, 0.878312, 8.977796], [17.74828, 10.832517, 9.415787], [9.634781, 0.878312, 11.141428], [17.74828, 10.832517, 11.579419], [15.719906, 10.246976, 13.557215], [6.085125, 9.368664, 7.0], [0.0, 0.0, 8.977796], [8.113499, 9.954205, 9.415787], [0.0, 0.0, 11.141428], [8.113499, 9.954205, 11.579419], [6.085125, 9.368664, 13.557215], [5.254163, 4.926318, 20.191286], [10.193774, 5.876401, 18.531195], [5.254163, 4.926318, 16.871104], [8.550273, 4.927524, 20.193176], [6.906772, 5.8764, 18.531195], [8.550273, 4.927524, 16.869215], [3.607154, 2.073613, 20.191286], [8.550274, 3.029773, 18.531195], [3.607154, 2.073613, 16.871104], [6.901174, 2.073614, 20.191286], [5.254164, 3.024515, 18.531195], [6.901174, 2.073614, 16.871104], [11.846382, 4.926318, 20.191286], [16.785993, 5.876401, 18.531195], [11.846382, 4.926318, 16.871104], [15.142492, 4.927524, 20.193176], [13.498991, 5.8764, 18.531195], [15.142492, 4.927524, 16.869215], [10.199372, 2.073613, 20.191286], [15.142492, 3.029773, 18.531195], [10.199372, 2.073613, 16.871104], [13.493392, 2.073614, 20.191286], [11.846382, 3.024515, 18.531195], [13.493392, 2.073614, 16.871104], [8.550272, 10.635347, 20.191286], [13.489883, 11.58543, 18.531195], [8.550272, 10.635347, 16.871104], [11.846382, 10.636554, 20.193176], [10.202881, 11.585429, 18.531195], [11.846382, 10.636554, 16.869215], [6.903263, 7.782642, 20.191286], [11.846383, 8.738803, 18.531195], [6.903263, 7.782642, 16.871104], [10.197283, 7.782643, 20.191286], [8.550273, 8.733544, 18.531195], [10.197283, 7.782643, 16.871104], [15.142491, 10.635347, 20.191286], [20.082102, 11.58543, 18.531195], [15.142491, 10.635347, 16.871104], [18.438601, 10.636554, 20.193176], [16.7951, 11.585429, 18.531195], [18.438601, 10.636554, 16.869215], [13.495481, 7.782642, 20.191286], [18.438601, 8.738803, 18.531195], [13.495481, 7.782642, 16.871104], [16.789501, 7.782643, 20.191286], [15.142491, 8.733544, 18.531195], [16.789501, 7.782643, 16.871104]]}, "relaxed": {"symbols": ["Br", "Zr", "N", "N", "Zr", "Br", "Br", "Zr", "N", "N", "Zr", "Br", "Br", "Zr", "N", "N", "Zr", "Br", "Br", "Zr", "N", "N", "Zr", "Br", "Br", "Zr", "N", "N", "Zr", "Br", "Br", "Zr", "N", "N", "Zr", "Br", "Br", "Zr", "N", "N", "Zr", "Br", "Br", "Zr", "N", "N", "Zr", "Br", "Br", "Zr", "N", "N", "Zr", "Br", "Br", "Zr", "N", "N", "Zr", "Br", "Br", "Zr", "N", "N", "Zr", "Br", "Br", "Zr", "N", "N", "Zr", "Br", "Br", "Zr", "N", "N", "Zr", "Br", "Se", "Mo", "Se", "Se", "Mo", "Se", "Se", "Mo", "Se", "Se", "W", "Se", "Se", "Mo", "Se", "Se", "Mo", "Se", "Se", "Mo", "Se", "Se", "W", "Se", "Se", "Mo", "Se", "Se", "Mo", "Se", "Se", "Mo", "Se", "Se", "W", "Se", "Se", "Mo", "Se", "Se", "Mo", "Se", "Se", "Mo", "Se", "Se", "W", "Se"], "cell": [[13.184437, 0.0, 0.0], [6.592218, 11.418059, 0.0], [0.0, 0.0, 27.432484]], "positions": [[9.634521, 8.490232, 7.000001], [10.141531, 10.539912, 8.976722], [11.663107, 9.075919, 9.412077], [10.142009, 10.539808, 11.137587], [11.663679, 9.076585, 11.570283], [9.631159, 8.493931, 13.547374], [13.184464, 7.612113, 7.000794], [13.692227, 9.661809, 8.977], [15.21287, 8.197724, 9.412013], [13.692035, 9.661887, 11.137415], [15.213311, 8.196693, 11.570519], [13.182065, 7.610882, 13.54238], [16.734739, 6.734007, 7.000815], [17.241546, 8.783315, 8.976705], [5.578206, 7.319529, 9.412016], [17.241316, 8.782491, 11.137623], [5.578509, 7.319505, 11.572032], [16.733578, 6.729108, 13.548845], [7.099093, 5.855601, 7.00085], [7.60687, 7.904729, 8.976729], [9.127715, 6.441303, 9.411889], [7.606212, 7.904204, 11.137824], [9.127377, 6.440559, 11.572523], [7.097899, 5.855752, 13.553094], [10.648873, 4.976499, 7.0008], [11.155365, 7.026775, 8.977042], [12.677385, 5.562691, 9.412198], [11.154975, 7.02642, 11.137582], [12.676083, 5.562932, 11.571285], [10.645843, 4.978029, 13.550172], [14.198962, 4.09869, 7.0], [14.705773, 6.147397, 8.977073], [3.042342, 4.684325, 9.41201], [14.706073, 6.14742, 11.137597], [3.043002, 4.684629, 11.572644], [14.196847, 4.096133, 13.550625], [4.563872, 3.220229, 7.000865], [5.071473, 5.270288, 8.977281], [6.592235, 3.806103, 9.412435], [5.071184, 5.270092, 11.137615], [6.592184, 3.806274, 11.574066], [4.565836, 3.220462, 13.551825], [8.113769, 2.342355, 7.000845], [8.620668, 4.391049, 8.977295], [10.141992, 2.927598, 9.412205], [8.620557, 4.391698, 11.137691], [10.141834, 2.927355, 11.572061], [8.117199, 2.34385, 13.550307], [11.663361, 1.463838, 7.0007], [12.170377, 3.513002, 8.976801], [13.691907, 2.049344, 9.412478], [12.170093, 3.513588, 11.13782], [13.691363, 2.04982, 11.574089], [11.664132, 1.463114, 13.552419], [2.028286, 0.585431, 7.000694], [2.535322, 2.635515, 8.976796], [4.05661, 1.171115, 9.412171], [2.535983, 2.635427, 11.137996], [4.056467, 1.171248, 11.571413], [2.028571, 0.588252, 13.551213], [12.169779, 11.125764, 7.00085], [6.084636, 1.757097, 8.977285], [7.606672, 0.292665, 9.411883], [6.085229, 1.757127, 11.13767], [7.606108, 0.293177, 11.571508], [12.172985, 11.128558, 13.543998], [15.719925, 10.247378, 7.000031], [9.63465, 0.878086, 8.976752], [17.748229, 10.832855, 9.412638], [9.634727, 0.878684, 11.137857], [17.748198, 10.832046, 11.57358], [15.723483, 10.245019, 13.544956], [6.085105, 9.368915, 7.000705], [9.1e-05, 7e-05, 8.978011], [8.113341, 9.954041, 9.412642], [0.000106, -4.9e-05, 11.138744], [8.114135, 9.9539, 11.573635], [6.085402, 9.367647, 13.551697], [5.254526, 4.926363, 20.428676], [10.194621, 5.874635, 18.765047], [5.254243, 4.927519, 17.095805], [8.550455, 4.927935, 20.430516], [6.906748, 5.876074, 18.76288], [8.55113, 4.927004, 17.094637], [3.605654, 2.073521, 20.428345], [8.549295, 3.029912, 18.763675], [3.604982, 2.071887, 17.098175], [6.901303, 2.073855, 20.429375], [5.252952, 3.024435, 18.763536], [6.898152, 2.072164, 17.099512], [11.846623, 4.92571, 20.429513], [3.602753, 5.877247, 18.764485], [11.849771, 4.926582, 17.099909], [15.143421, 4.927877, 20.43115], [13.499938, 5.875717, 18.766747], [15.145226, 4.930613, 17.097699], [10.198113, 2.073574, 20.428229], [1.95776, 3.030144, 18.76345], [10.196578, 2.07401, 17.097718], [13.4939, 2.073128, 20.428515], [11.846684, 3.023372, 18.763325], [13.494642, 2.073187, 17.096289], [8.550001, 10.635136, 20.429219], [6.896388, 0.167894, 18.76765], [8.550486, 10.632536, 17.09855], [11.846266, 10.637337, 20.432484], [3.609001, 0.166893, 18.765646], [11.844719, 10.633988, 17.104439], [6.902032, 7.782113, 20.428098], [11.845951, 8.738072, 18.768937], [6.902985, 7.781799, 17.096882], [10.197318, 7.781688, 20.4301], [8.550459, 8.731908, 18.76433], [10.200669, 7.778701, 17.103307], [15.14282, 10.635925, 20.430628], [0.305621, 0.167307, 18.763219], [15.138954, 10.637861, 17.105242], [18.439226, 10.637393, 20.430746], [10.202467, 0.168283, 18.765012], [18.437396, 10.63859, 17.095932], [13.494501, 7.782051, 20.430417], [5.254772, 8.740051, 18.76418], [13.496671, 7.783561, 17.108273], [16.790707, 7.782323, 20.429843], [15.143239, 8.734097, 18.767732], [16.790428, 7.786086, 17.101712]]}}, "run_times": ["r²SCAN+rVV10 relaxation of a free sheet in VASP, on 9×9 k-points (6 atoms): 498 s on 16 vCPUs (Intel Xeon).", "r²SCAN and HSE06 bands of a free sheet in VASP, on 18×18 k-points (6 atoms): 741 s on 16 vCPUs (Intel Xeon).", "r²SCAN bands of a free sheet with spin–orbit coupling in VASP, on 36×36 k-points (6 atoms): 809 s on 16 vCPUs (AMD EPYC).", "r²SCAN+rVV10 relaxation of a free sheet in VASP, on 5×5 k-points (12 atoms): 1,054 s on 16 vCPUs (AMD EPYC).", "r²SCAN and HSE06 bands of a free sheet in VASP, on 6×6 k-points (12 atoms): 244 s on 60 vCPUs (AMD EPYC).", "r²SCAN bands of a free sheet with spin–orbit coupling in VASP, on 6×6 k-points (12 atoms): 216 s on 60 vCPUs (AMD EPYC).", "r²SCAN+rVV10 search for the stack's spacing in VASP, on 2×2 k-points (126 atoms): 3,333 s on 60 vCPUs (Intel Xeon).", "r²SCAN+rVV10 relaxation of the stack in VASP, on 2×2 k-points (126 atoms): 2,861 s on 60 vCPUs (Intel Xeon).", "r²SCAN+rVV10 energy and dipole of the stack in VASP, on 2×2 k-points (126 atoms): 1,081 s on 60 vCPUs (AMD EPYC).", "r²SCAN+rVV10 energy and dipole of the stack's lower sheet in VASP, on 2×2 k-points (78 atoms): 1,119 s on 60 vCPUs (AMD EPYC).", "r²SCAN+rVV10 energy and dipole of the stack's upper sheet in VASP, on 2×2 k-points (48 atoms): 820 s on 60 vCPUs (Intel Xeon)."]}